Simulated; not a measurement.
{"formula": "Sc2Ti2C3", "space_group": "C2/m", "property": "orbital make-up of the electronic states", "method": {"name": "r²SCAN, with Löwdin's projections of the states", "program": "our DFT code", "known_error": "In our tests on 61 crystals, our DFT code and VASP agreed within 0.05 eV on a centre and 1 point on a share nine times in ten, but another choice of orbitals often changes a share by 10 to 60% of itself, and typically moves a centre by 0.1 eV, or by 0.3 for an early metal's d and 0.7 for a metal's p."}, "notes": ["Our DFT code projects the states on free atoms' orbitals, made orthogonal by Löwdin's method, and our own script averages over energy, so counts and shares are approximate.", "A shell's centre is the mean energy of the middle 80% of its filled states, over all its element's atoms, and its marks are the means around their 10% and 90% points. Its count includes its share of the bonds, so a formally empty shell has one too.", "Energies are from the Fermi level, and states are counted down to −17 eV. A shell may have gaps between its marks, so its centre is a mean and needn't be a level. Weight in a distant band can pull a mark far out, and the centre too.", "Densities of states are of both spins, and are converged to about 5%, except beside narrow peaks and in dips. Those at the Fermi level are averaged over about 0.1 eV, so beside a steep edge they take in its tail.", "The rest of the states lies in shells that aren't named, such as most elements' outer s, or in no orbital, as between the atoms. Most metals' empty p shells aren't projected on, so their neighbours' counts and shares take in part of that weight.", "The d shell of Sc is wide enough to take in part of the neighbours' states, so its weight in the filled states and at the Fermi level can be too high."], "caution": "The crystal's structure or ground state is in some doubt; see the notes after the results.", "structure": {"cell": {"a": 10.445, "b": 3.143, "c": 5.602, "beta": 98.36}, "sites": [["Sc", "4i", 0.1317, 0, 0.3737], ["Ti", "4i", 0.3698, 0, 0.093], ["C", "2a", 0, 0, 0], ["C", "4i", 0.2456, 0, 0.7626]], "relaxed_in": "r²SCAN", "starting_structure": "a calculated one from the Alexandria database"}, "values": {"filled_shells": {"Sc 3d": {"electrons_per_atom": 1.8, "centre_eV": null, "lower_mark_eV": null, "upper_mark_eV": -0.3}, "Ti 3d": {"electrons_per_atom": 2.7, "centre_eV": -2.33, "lower_mark_eV": null, "upper_mark_eV": -0.6}, "C 2p": {"electrons_per_atom": 3.4, "centre_eV": -2.45, "lower_mark_eV": -4.0, "upper_mark_eV": -1.2}}, "states_at_the_fermi_level_per_eV_per_atom": 0.43, "mean_states_per_eV_per_atom_in_ranges_from_the_fermi_level": {"−1.5 to 0 eV": 0.48, "−0.3 to 0 eV": 0.52, "0 to 0.3 eV": 0.31, "0 to 1.5 eV": 0.35}, "shares_at_the_fermi_level_percent": {"Sc 3d": 41, "Ti 3d": 30, "C 2p": 11, "the rest": 18}, "states_at_the_fermi_level_per_eV_per_atom_of_its_element": {"Sc 3d": 0.61, "Ti 3d": 0.46, "C 2p": 0.11}}, "ground_state": {"method": "r²SCAN", "program": "our DFT code", "energy_above_hull_meV_per_atom": 50, "magnetic_order": "ferromagnetic", "kind_of_order_is_decided_in_this_method": false}, "notes_on_the_results": {"notes": ["Part of Sc 3d lies far down, among the s bands, which pull its lower mark down to −7.6 eV, and can pull its centre too, which comes out at −2.14 eV, so neither is given as a value.", "Part of Ti 3d lies far down, among the s bands, which pull its lower mark down to −7.0 eV, so that isn't given as a value.", "Within 1.5 eV of the Fermi level the density of states, per eV and atom and averaged over about 0.1 eV, is highest (0.88) at the lower end of that range. Within 1.5 eV of the Fermi level it is lowest (0.21) at −0.75 eV.", "The remaining notes are on the crystal's structure and ground state.", "The magnetic order is undecided, since a rougher run with opposed spins, which are slight within the atomic spheres, ended near or below parallel spins and wasn't followed up. DFT often gives a metal weak moments that the real one lacks, so this one's may not be real."]}, "run_times": {"this_property": ["Our DFT code, r²SCAN single point with density of states (7 atoms, 1,008 k-points, 5,808-point k-mesh for the density of states, spin-polarised): 79 s on 16 vCPUs (AMD EPYC)."]}}